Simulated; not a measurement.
{"formula": "C22H32N2O11", "space_group": "P1", "property": "band gap", "method": {"name": "HSE06, without phonons or spin–orbit coupling, but for the values that name the coupling", "program": "dft", "known_error": "In our tests on crystals of molecules or rare-gas atoms, HSE06's gap was 2 to 4.6 eV narrower than our G₀W₀'s and 3.8 narrower than one measured band gap, though 0.3 above one edge of absorption."}, "notes": ["Coordinates of k are in the reciprocal axes of the conventional cell."], "structure": {"cell": {"a": 6, "b": 7.956, "c": 12.275, "alpha": 82.41, "beta": 84.38, "gamma": 89.57}, "sites": [["C", "1a", 0, 0, 0], ["C", "1a", 0.0037, 0.5692, 0.4971], ["C", "1a", 0.0084, 0.1454, 0.8141], ["C", "1a", 0.0089, 0.6631, 0.6849], ["C", "1a", 0.1095, 0.9548, 0.1061], ["C", "1a", 0.1093, 0.1054, 0.9116], ["C", "1a", 0.1114, 0.5761, 0.6024], ["C", "1a", 0.1133, 0.6746, 0.7799], ["C", "1a", 0.1466, 0.7647, 0.1236], ["C", "1a", 0.3195, 0.5001, 0.6157], ["C", "1a", 0.3194, 0.5977, 0.7932], ["C", "1a", 0.3521, 0.0185, 0.5732], ["C", "1a", 0.4229, 0.5103, 0.7112], ["C", "1a", 0.4386, 0.0552, 0.4517], ["C", "1a", 0.4739, 0.3288, 0.1397], ["C", "1a", 0.6601, 0.9645, 0.4279], ["C", "1a", 0.6942, 0.4278, 0.1168], ["C", "1a", 0.6885, 0.9732, 0.8927], ["C", "1a", 0.7855, 0.4353, -0.0037], ["C", "1a", 0.7883, 0.935, 0.9905], ["C", "1a", 0.7989, 0.0785, 0.8045], ["C", "1a", 0.9773, 0.3869, 0.4742], ["H", "1a", 0.0351, 0.7453, 0.8429], ["H", "1a", 0.0725, 0.6555, 0.3397], ["H", "1a", 0.0913, 0.2313, 0.7466], ["H", "1a", 0.1135, 0.0426, 0.4055], ["H", "1a", 0.185, 0.0707, 0.5879], ["H", "1a", 0.2709, 0.1599, 0.9201], ["H", "1a", 0.2718, 0.0191, 0.0986], ["H", "1a", 0.2611, 0.8718, 0.3888], ["H", "1a", 0.3099, 0.573, 0.072], ["H", "1a", 0.3151, 0.0532, 0.3005], ["H", "1a", 0.3435, 0.8823, 0.6006], ["H", "1a", 0.4029, 0.4346, 0.5511], ["H", "1a", 0.3988, 0.6071, 0.8677], ["H", "1a", 0.4143, 0.4988, 0.36], ["H", "1a", 0.4659, 0.1913, 0.4278], ["H", "1a", 0.463, 0.0759, 0.6231], ["H", "1a", 0.5841, 0.4503, 0.7209], ["H", "1a", 0.5251, 0.9206, 0.8858], ["H", "1a", 0.604, 0.6274, 0.3539], ["H", "1a", 0.6675, 0.555, 0.1391], ["H", "1a", 0.6836, 0.5207, 0.9451], ["H", "1a", 0.7003, 0.855, 0.0597], ["H", "1a", 0.7217, 0.1101, 0.7284], ["H", "1a", 0.7839, 0.3107, 0.9688], ["H", "1a", 0.8046, 0.3727, 0.2693], ["H", "1a", 0.8199, 0.1772, 0.5195], ["H", "1a", 0.8523, 0.2138, 0.1927], ["H", "1a", 0.8364, 0.6255, 0.5043], ["H", "1a", 0.8499, 0.7256, 0.6732], ["H", "1a", 0.8872, 0.9107, 0.2379], ["H", "1a", 0.9571, 0.4833, 0.9835], ["H", "1a", 1.0159, 0.3849, 0.1688], ["O", "1a", 0.0319, 0.6736, 0.1965], ["O", "1a", 0.0839, 0.334, 0.3958], ["O", "1a", 0.142, 0.6584, 0.4082], ["O", "1a", 0.2997, 0.7101, 0.0547], ["O", "1a", 0.3051, 0.4005, 0.0978], ["O", "1a", 0.4744, 0.1851, 0.1924], ["O", "1a", 0.5762, 0.5085, 0.3482], ["O", "1a", 0.6685, 0.8514, 0.3662], ["O", "1a", 0.8222, 0.0121, 0.4757], ["O", "1a", 0.8336, 0.296, 0.5452], ["O", "1a", 0.9814, 0.0043, 0.1996], ["N", "1a", 0.2721, 0.0021, 0.3816], ["N", "1a", 0.8532, 0.3441, 0.1915]], "relaxed_in": "r²SCAN+rVV10", "starting_structure": "a measured one from the Crystallography Open Database"}, "values": {"band_gap_eV": 5.52, "gap_type": "indirect", "valence_top_at": "zone-boundary point k = (0.5, 0, 0.5)", "conduction_bottom_at": "zone-boundary point k = (0, 0, 0.5)", "least_direct_gap_eV": 5.58, "least_direct_gap_at": "zone-boundary point k = (0, 0, 0.5)", "band_gap_with_spin_orbit_eV": 5.52}, "ground_state": {"method": "r²SCAN+rVV10", "program": "dft", "energy_above_hull_meV_per_atom": 135, "band_gap_eV": 4.65, "magnetic_order": "none"}, "notes_on_the_results": {"notes": ["Spin–orbit coupling doesn't change the gap in r²SCAN on this structure, and so is taken not to change HSE06's.", "The remaining notes are on the crystal's structure and ground state.", "Its volume ends 6% smaller than in the measured structure from which it began. The calculation leaves out thermal and zero-point expansion."]}, "run_times": {"this_property": ["HSE06 single point with band energies (67 atoms, 12 k-points, bands at 6 k-points): 76 s on 32 vCPUs (Intel Xeon).", "r²SCAN single point, 2 runs (67 atoms): 13 s (20 k-points) and 42 s (80 k-points) on 16 vCPUs (AMD EPYC).", "r²SCAN single point with band energies, 2 runs (67 atoms, 20 k-points): 51 s (bands at 83 k-points) and 61 s (bands at 104 k-points) on 16 vCPUs (AMD EPYC).", "r²SCAN+SOC single point with band energies (67 atoms, 20 k-points, with a search for the band edges over many further k-points): 2.9 min on 16 vCPUs (AMD EPYC).", "Together these used 2.2 vCPU-hours.", "Of these, the runs added for a study of the band edges with spin–orbit coupling (methods run: r²SCAN, r²SCAN+SOC) used 90 vCPU-minutes.", "A calculation may also rest on runs that weren't added for it."]}}